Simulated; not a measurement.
{"formula": "MgNi2Ga2", "space_group": "P-3m1", "property": "Bader charges", "method": {"name": "r²SCAN, with Bader's analysis of the density", "program": "our DFT code", "known_error": "In our tests on over 100 crystals, our DFT code's and VASP's mean charges of an element differed by 0.01 e in the median, and by about 0.3 e at most, in perchlorates, where our DFT code's match a calculation with all the electrons."}, "notes": ["A Bader charge is not an oxidation state: in a salt it's usually smaller, and in an alloy it also counts how the atoms share the space.", "Our own script averages the atoms' charges, and gives any maximum of the density on a bond between two like atoms of a non-metal or metalloid to those atoms.", "Electrons between the atoms, as in an electride, count as an atom's unless the density has a maximum there."], "structure": {"cell": {"a": 4.165, "c": 4.772}, "sites": [["Mg", "1a", 0, 0, 0], ["Ni", "2d", "1/3", "2/3", 0.1511], ["Ga", "2d", "1/3", "2/3", 0.6489]], "relaxed_in": "r²SCAN", "starting_structure": "a calculated one from the Alexandria database"}, "values": {"mean_charges_e": {"Mg": 1.57, "Ni": -0.85, "Ga": 0.06}, "mean_basin_volumes_Å3": {"Mg": 5.6, "Ni": 16.4, "Ga": 16.7}}, "ground_state": {"method": "r²SCAN", "program": "our DFT code", "energy_above_hull_meV_per_atom": 71, "magnetic_order": "none"}, "run_times": {"this_property": ["Our DFT code, r²SCAN single point with Bader charges (5 atoms, 1,617 k-points): 15 s on 4 vCPUs (AMD EPYC)."]}}